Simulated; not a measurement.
{"formula": "Cs2NaGdSb2", "space_group": "Ibam", "property": "refractive index and optical absorption", "method": {"name": "r²SCAN+rVV10 by independent particles, moved to HSE06's gap, without excitons, local fields, phonons or spin–orbit coupling", "program": "dft", "known_error": "We have no test on magnets, and in our tests on 54 other crystals with direct gaps over 1.2 eV, it missed the refractive index measured below the gap by 3% on average."}, "notes": ["In a magnet one shift for all transitions is crude, and those within an ion's own shell, which colour many such crystals, are missing. If p, d or f levels of Sb form a band edge, spin–orbit coupling mixes them, which can brighten a weak or forbidden transition, though not one that parity forbids, and can shrink the spread between polarisations. r²SCAN+rVV10 misplaces the f levels of Gd, so the transitions from or to them are unreliable.", "The onsets share the error of HSE06's gap. In our tests on 150 semiconductors to which it gave 1 to 4 eV, HSE06 missed the measured gap by 0.3 eV on average, and was up to about 1 eV too narrow in ionic ones.", "The remaining notes are on the crystal's structure and ground state.", "The gap in r²SCAN+rVV10 is typically 20 to 30% too narrow, by our tests.", "r²SCAN+rVV10 can choose the wrong magnetic order, or give one to a crystal that really has none."], "caution": "Some of these results are doubtful; see the notes after them.", "values": {"refractive_index_at_long_wavelengths": 2.54, "electronic_permittivity": 6.46, "refractive_index_at_589_nm": 3.41, "refractive_index_at_589_nm_by_polarisation": {"along a": 3.14, "along b": 3.09, "along c": 3.94}, "birefringence_at_long_wavelengths": 0.161, "birefringence_at_589_nm": 0.844, "abbe_number": null, "onset_of_direct_absorption_at_1_per_μm_eV": 2.09, "onset_above_band_gap_eV": 0.37, "onset_of_direct_absorption_at_10_per_μm_eV": 2.21, "direct_absorption_at_589_nm_per_μm": 1.6, "efficiency_of_an_ideal_solar_cell_0.5_μm_thick_by_direct_absorption_percent": 19.8}, "structure": {"cell": {"a": 7.6, "b": 17.305, "c": 7.606}, "sites": [["Cs", "8j", 0.2165, 0.1797, 0], ["Na", "4a", 0, 0, 0.25], ["Gd", "4b", 0.5, 0, 0.25], ["Sb", "8j", 0.229, 0.4053, 0]], "relaxed_in": "r²SCAN+rVV10", "starting_structure": "a guess, made by putting other elements into another crystal's structure, and relaxing or resizing it with learned potentials"}, "ground_state": {"method": "r²SCAN+rVV10", "program": "dft", "energy_above_hull_meV_per_atom": 0, "magnetic_order": "antiferromagnetic"}, "notes_on_the_results": {"notes": ["Every transition is moved up by 0.26 eV, which makes the least direct gap 1.74 eV, as in HSE06. That is also its band gap, to within 0.02 eV.", "The transition across r²SCAN+rVV10's least direct gap is forbidden or nearly so: its Kane energy 2|p|²/m is under 0.01 eV. The first transition at that point whose mean Kane energy is 1 eV or more lies 0.45 eV higher.", "Direct absorption that is under 1 per μm, but can still matter in a thick piece, begins at the least direct gap of 1.74 eV.", "Some polarisation reaches 1 per μm at 1.82 eV, and at 2.17 eV all of them do, a spread of 0.35 eV. By axis, it is first reached at 2.17 eV along a, 1.82 eV along b and 2.07 eV along c. In between, the strongest absorption falls back to 0.96 per μm, at 2.06 eV.", "Up to 9 eV, the mean ε₂, smoothed by 0.1 eV, has peaks of 6.8 at 2.7 eV and 10 at 4.0 eV.", "Light of 589 nm lies above the direct gap, so the index there is the real part of a complex one, which we haven't tested and which can change fast with the wavelength. The mean index rises by 0.1777 from 656 to 486 nm, for an Abbe number of 13.7, which doesn't count, since the crystal absorbs at or near those wavelengths.", "Sunlight (AM1.5G) offers 22.0 mA/cm² above the band gap of 1.72 eV, of which a film 500 nm thick on a mirror, with no reflection at its front, absorbs 15.2. With only the radiative loss of a perfect absorber with that gap, a film's efficiency would be 19.8%."]}, "run_times": {"this_property": ["HSE06 single point with band energies (24 atoms, 9 k-points, bands at 6 k-points, spin-polarised): 1.7 min on 32 vCPUs (Intel Xeon).", "PBEsol+U single point (24 atoms, 3 k-points, spin-polarised): 21 s on 4 vCPUs (Intel Xeon).", "HSE06 single point (24 atoms, 9 k-points, spin-polarised): 50 s on 32 vCPUs (Intel Xeon).", "r²SCAN+rVV10 single point with independent-particle optics (24 atoms, 64 k-points, 363 bands, k·p interpolation between the k-points, spin-polarised): 8.8 min on 16 vCPUs (Intel Xeon).", "r²SCAN+rVV10 single point with independent-particle optics (24 atoms, 64 k-points, 1 k-point for the optics, 91 empty bands, spin-polarised): 2.1 min on 16 vCPUs (AMD EPYC).", "Together these used 4.3 vCPU-hours."]}}